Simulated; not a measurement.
{"formula": "C12H2AgBr2N4", "space_group": "P-1", "property": "Seebeck coefficient against doping and temperature", "of": {"carriers": "electrons"}, "method": {"name": "Boltzmann equation at a constant relaxation time, on HSE06's bands with spin–orbit coupling, as our own script fitted them to its levels and r²SCAN's", "program": "The DFT code and BoltzTraP2 26.3.1", "known_error": "In our tests on 16 doped crystals with gaps under 1 eV in r²SCAN, it missed 66 measured coefficients by 20 μV/K in the median, and nine in ten by under 70. Our checks add no k-points between the lines that a note describes, so a value can occasionally be off by several times what they show, above all where many bands cross near an edge, as in a supercell."}, "notes": ["The undoped values hang on the gap, and the coefficient above all on the assumption that electrons and holes have the same relaxation time. At 300 K they hold only for a perfect crystal, since a real one's defects can outnumber so few carriers.", "Each mass is that of one parabolic band with as many electrons and the same conductivity or Seebeck coefficient. Those are of the electrons alone, and count the undoped crystal's own among them.", "The values without an axis are for grains of all orientations side by side. In so low a symmetry the axes are the conductivity's principal ones, which are found anew at each doping and temperature.", "While one sign of carrier conducts, the coefficient depends on how the relaxation time changes with energy, and not on its length. The second set of values has scattering in proportion to the density of states, which in doped crystals missed measurements by more, nearly always falling short, and sometimes had the wrong sign.", "The highest power factor is sought among the dopings of 10¹⁷ to 10²¹ per cm³ that give the coefficient the carriers' own sign, and leave the Fermi level within 0.5 eV of the gap.", "Doping only moves the Fermi level in the static crystal's bands, which is crude at 10²¹ per cm³. Phonon drag and polarons are left out, and whether the crystal can be so doped or so heated isn't calculated.", "The remaining notes are on the crystal's structure and ground state.", "r²SCAN+rVV10 puts Cu's and Ag's filled d levels too high, so such a compound's gap is typically 0.6 to 1.1 eV too narrow, and can close."], "caution": "Some of these results are doubtful; see the notes after them.", "structure": {"cell": {"a": 7.185, "b": 7.713, "c": 11.509, "alpha": 84.25, "beta": 74.06, "gamma": 65.34}, "sites": [["Ag", "2i", 0.2249, 0.0094, 0.0152], ["C", "2i", 0.139, 0.6895, 0.7882], ["C", "2i", 0.1743, 0.5142, 0.7413], ["C", "2i", 0.18, 0.3743, 0.8301], ["C", "2i", 0.2118, 0.4925, 0.614], ["C", "2i", 0.2217, 0.6475, 0.5388], ["C", "2i", 0.2438, 0.3275, 0.5529], ["C", "2i", 0.2575, 0.6408, 0.4159], ["C", "2i", 0.275, 0.3224, 0.4301], ["C", "2i", 0.2804, 0.4785, 0.3552], ["C", "2i", 0.2941, 0.6041, 0.1426], ["C", "2i", 0.3071, 0.4598, 0.2285], ["C", "2i", 0.3496, 0.2833, 0.1798], ["N", "2i", 0.1062, 0.8354, 0.8283], ["N", "2i", 0.1806, 0.2723, 0.9114], ["N", "2i", 0.2812, 0.7154, 0.066], ["N", "2i", 0.3897, 0.1367, 0.1375], ["H", "2i", 0.2039, 0.7757, 0.5799], ["H", "2i", 0.295, 0.1935, 0.3889], ["Br", "2i", 0.2393, 0.1072, 0.6388], ["Br", "2i", 0.2859, 0.8535, 0.3298]], "relaxed_in": "r²SCAN+rVV10", "starting_structure": "a measured one from the Crystallography Open Database"}, "values": {"net_doping_per_cm3": [1e+18, 1e+19, 1e+20, 1e+21], "seebeck_coefficient_microvolt_per_K": {"300 K": [-621, -423, -229, -47], "600 K": [-65, -404, -275, -66], "900 K": [41, -20, -235, -72]}, "seebeck_coefficient_with_scattering_by_density_of_states_microvolt_per_K": {"300 K": [-567, -369, -178, -22], "600 K": [-90, -383, -245, -51], "900 K": [41, -19, -221, -64]}, "seebeck_coefficient_by_axis_microvolt_per_K": {"best conducting": {"300 K": [-614, -416, -221, -40], "600 K": [-54, -397, -268, -61], "900 K": [58, -5, -229, -69]}, "second": {"300 K": [-629, -431, -237, -58], "600 K": [-136, -427, -282, -72], "900 K": [2, -74, -254, -76]}, "third": {"300 K": [-631, -433, -238, -49], "600 K": [-6, -389, -280, -67], "900 K": [52, 8, -225, -73]}}, "conductivity_over_relaxation_time_1e18_per_ohm_m_s": {"300 K": [0.012, 0.12, 1.1, 7.0], "600 K": [0.037, 0.081, 0.7, 4.8], "900 K": [0.27, 0.27, 0.55, 3.5]}, "conductivity_over_relaxation_time_by_axis_1e18_per_ohm_m_s": {"best conducting": {"300 K": [0.019, 0.19, 1.8, 10], "600 K": [0.057, 0.12, 1.1, 6.8], "900 K": [0.4, 0.4, 0.81, 4.9]}, "second": {"300 K": [0.0099, 0.099, 0.95, 6.5], "600 K": [0.03, 0.071, 0.63, 4.5], "900 K": [0.21, 0.22, 0.5, 3.3]}, "third": {"300 K": [0.0067, 0.067, 0.64, 4.3], "600 K": [0.025, 0.05, 0.42, 2.9], "900 K": [0.18, 0.18, 0.34, 2.1]}}, "undoped_seebeck_coefficient_microvolt_per_K": {"300 K": -8, "600 K": 42, "900 K": 48}, "undoped_seebeck_coefficient_with_scattering_by_density_of_states_microvolt_per_K": {"300 K": -125, "600 K": 11, "900 K": 47}, "undoped_seebeck_coefficient_by_axis_microvolt_per_K": {"best conducting": {"300 K": -29, "600 K": 54, "900 K": 65}, "second": {"300 K": -108, "600 K": -11, "900 K": 11}, "third": {"300 K": 151, "600 K": 76, "900 K": 56}}, "undoped_conductivity_over_relaxation_time_1e18_per_ohm_m_s": {"300 K": 9e-05, "600 K": 0.037, "900 K": 0.27}, "undoped_conductivity_over_relaxation_time_by_axis_1e18_per_ohm_m_s": {"best conducting": {"300 K": 0.00014, "600 K": 0.056, "900 K": 0.4}, "second": {"300 K": 6.8e-05, "600 K": 0.029, "900 K": 0.21}, "third": {"300 K": 6.1e-05, "600 K": 0.026, "900 K": 0.18}}, "undoped_carriers_of_each_sign_per_cm3": {"300 K": 3800000000000000.0, "600 K": 2.4e+18, "900 K": 2.4e+19}, "fermi_level_above_the_conduction_band_bottom_eV": {"300 K": [-0.13, -0.07, -0.01, 0.09], "600 K": [-0.26, -0.2, -0.08, 0.07], "900 K": [-0.27, -0.26, -0.15, 0.05]}, "conductivity_mass_in_electron_masses": {"300 K": [2.4, 2.4, 2.5, 4.0], "600 K": [3.9, 3.9, 4.0, 5.9], "900 K": [5.6, 5.6, 5.7, 8.2]}, "seebeck_mass_in_electron_masses": {"300 K": [2.7, 2.7, 2.6, 1.6], "600 K": [2.0, 2.0, 1.9, 1.1], "900 K": [1.5, 1.5, 1.4, 0.83]}, "highest_power_factor_over_relaxation_time_1e10_W_per_m_K2_s": {"300 K": 6.3, "600 K": 6.3, "900 K": 4.7}, "doping_at_that_power_factor_per_cm3": {"300 K": 2e+20, "600 K": 3e+20, "900 K": 3e+20}, "seebeck_coefficient_at_that_power_factor_microvolt_per_K": {"300 K": -176, "600 K": -195, "900 K": -184}, "gap_of_these_bands_eV": 0.55}, "ground_state": {"method": "r²SCAN+rVV10", "program": "dft", "energy_above_hull_meV_per_atom": 478, "magnetic_order": "none"}, "notes_on_the_results": {"notes": ["The bands are r²SCAN's, corrected by a fit to HSE06's own levels at 37 k-points. Near the edges the fit misses a point that is left out of it by about 4 meV, on average.", "The bands have a gap of 0.55 eV, against a gap of 0.33 eV in r²SCAN with spin–orbit coupling.", "Within 0.3 eV of their bottom, the conduction bands have minima at a point near k = (0.52, 0.3, −0.19) (2 valleys). Here k is in the reciprocal axes of the conventional cell. Valleys with a barrier of under 15 meV between them count as one. Where two bands cross, the interpolation can make the crossing look like a valley.", "The sums count the calculated bands' states within 1.2 eV of the band edges, with BoltzTraP2's limit on the Fermi function's argument (fd._FD_XMAX) set to 60. For the second set, our script finds the mean squared velocity at each energy in bins of 0.005 meV, on up to eight randomly shifted k-meshes.", "BoltzTraP2 interpolated the bands from 948 k-points that symmetry leaves distinct, and misses further points near the edges by about 1 meV. The crystal's lattice planes lie up to 11.1 Å apart, so each k-point near a band edge was put on a line of 16 across the zone, at right angles to those planes. As a check, the sums were repeated with lines of half as many, and with a Fourier series that is smoother from one line to the next, each time with other random shifts. That changes the given tables of Seebeck coefficients and conductivities by 3% or less, with a coefficient's size taken as at least 86 μV/K and at most 500.", "The undoped crystal's own electrons and holes change the coefficient by 10 μV/K or more up to 10¹⁹ per cm³ at 600 K and up to 10²⁰ at 900 K, and the second set's often at heavier doping and lower temperature too. Those values, of which some even have their sign reversed, hang on the gap, and on giving electrons and holes the same relaxation time."]}, "run_times": {"this_property": ["r²SCAN single point, 2 runs (42 atoms): 16 s (24 k-points) and 22 s (80 k-points) on 16 vCPUs (AMD EPYC).", "r²SCAN single point with band energies, 3 runs (42 atoms, 48 k-points): from 14 s (bands at 15 k-points) to 34 s (bands at 146 k-points) on 16 vCPUs (AMD EPYC), summing to 66 s.", "r²SCAN+SOC single point with band energies, 6 runs (42 atoms, 32 k-points): from 31 s (bands at 7 k-points) to 2.3 min (bands at 67 k-points) on 16 vCPUs, summing to 7.2 min.", "Gaussian-process model of a hybrid's correction to the bands, 3 runs: 1 s each on 4 vCPUs (Intel Xeon), summing to 3 s.", "HSE06+SOC single point with band energies, 5 runs (42 atoms, 12 k-points, bands at 6 k-points, light settings): 63 s to 7.2 min each on 32 vCPUs, summing to 17 min.", "r²SCAN+SOC single point with band energies, 11 runs (42 atoms, 32 k-points): from 1.7 min to 9.5 min (both of those: bands at 73 k-points) on 16 vCPUs (Intel Xeon), summing to 45 min.", "BoltzTraP2, band interpolation and Boltzmann transport, 3 runs (42 atoms, 4 bands): from 7 s (476 irreducible k-points) to 20 s (948 irreducible k-points) on 4 vCPUs (AMD EPYC), summing to 42 s.", "BoltzTraP2, band interpolation and search for valleys (42 atoms, 4 bands, 149 irreducible k-points): 3 s on 4 vCPUs (AMD EPYC).", "Together these used 24 vCPU-hours."]}}